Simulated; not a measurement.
{"formula": "MnAu3Te4", "space_group": "P-43m", "property": "magnetic ground state among collinear orders", "method": {"name": "r²SCAN+rVV10", "program": "dft", "known_error": "On metals of V to Ni other than oxides and halides in our tests, it told rightly whether a magnet has a net moment or is an antiferromagnet in 82 of 96, made strong magnets' net moments 14% too large on average, and gave moments to 13 of 22 that have no magnetic order. Its competing phases and elements may have used any of our builds. Put on one zero, their energies agreed within 0.13 meV per atom in nine of ten, but about one magnetic run in fifty ended in another state."}, "notes": ["The moments are spins alone, and a site's is that within a sphere whose radius is about 0.4 of its atom's shortest bond.", "The values with spin–orbit coupling rest on a further run, with no atom moved and the spins started along c. All the others leave it out.", "Plain r²SCAN's moments in the antiferromagnetic metals that we tested were about right where the measured ones are large, but 1 to 2 μB too high where those are about 2 μB or less. Plain r²SCAN also gives moments, small or large, to many metals that have no magnetic order."], "caution": "Some of these results are doubtful; see the notes after them.", "values": {"magnetic_order": "antiferromagnetic", "kind_of_order_is_decided_in_this_method": true, "net_moment_μB_per_formula_unit": 0.0, "site_moments_μB": {"Mn": [4.3, -4.3], "Te": [0.04, -0.04]}, "with_spin_orbit": {"sizes_of_spin_moments_μB": {"Mn": 4.3}}, "without_it_on_the_same_k_points": {"sizes_of_spin_moments_μB": {"Mn": 4.3}}, "list_of_orders": [{"order": "the ground state's order (spins opposed in all of the Mn–Mn pairs at 5.96 Å)", "energy_meV_per_magnetic_atom": -48}, {"order": "spins opposed in 2/3 of the Mn–Mn pairs at 5.96 Å", "energy_meV_per_magnetic_atom": -20}, {"order": "spins opposed in 1/3 of the Mn–Mn pairs at 5.96 Å", "energy_meV_per_magnetic_atom": -6.6}, {"order": "parallel spins", "energy_meV_per_magnetic_atom": 0}]}, "structure": {"cell": {"a": 5.965}, "sites": [["Mn", "1a", 0, 0, 0], ["Au", "3d", 0.5, 0, 0], ["Te", "4e", 0.28, 0.28, 0.28]], "relaxed_in": "r²SCAN+rVV10", "starting_structure": "a calculated one from the Alexandria database"}, "ground_state": {"method": "r²SCAN+rVV10", "program": "dft", "energy_above_hull_meV_per_atom": 98}, "notes_on_the_results": {"notes": ["By their coarse meshes of k-points, the list's energies can be several meV off.", "Spins are opposed in all of the Mn–Mn pairs at 5.96 Å and in none at 8.44 Å. The spins form alternating (111) layers, 3.4 Å apart.", "This is the lowest state found from eight collinear starts. The list's distances and energies, per Mn, are from rougher runs with fewer k-points, on the structure relaxed from parallel spins. With the two compared states relaxed and with the full k-points, this state lies 62 meV per Mn below parallel spins."]}}